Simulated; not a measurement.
{"formula": "LaYB12", "space_group": "P4/mmm", "property": "relaxed structure and formation energy", "method": {"name": "r²SCAN", "program": "dft", "known_error": "On alloys and other crystals with few anions or none in our tests, it missed measured formation enthalpies by 0.05 eV per atom and volumes by 1.5% on average. Its competing phases and elements may have used any of our builds. Put on one zero, their energies agreed within 0.13 meV per atom in nine of ten, but about one magnetic run in fifty ended in another state."}, "notes": ["A learned potential took the relaxation's first steps, and DFT finished it. No distortion of lower symmetry was looked for, except any that an order of spins or orbitals brings, so the crystal may be unstable against one.", "The hull is built from a list of measured and predicted phases of these elements, in the same method. Most of those were relaxed by a learned potential and then loosely by DFT, which in a few left the potential's cell as it was.", "In our tests the cohesive energies of 22 transition metals missed by 0.4 eV per atom on average, and a compound carries its elements' errors in proportion.", "The states at the Fermi level are averaged over about 0.1 eV.", "A label such as B1 counts that element's sites, in the structure's order."], "caution": "Some of these results are doubtful; see the notes after them.", "values": {"formation_energy_eV_per_atom": -0.545, "energy_above_hull_meV_per_atom": 8, "cohesive_energy_eV_per_atom": 6.43, "band_gap_eV": 0.0, "states_at_fermi_level_per_eV_per_atom": 0.11, "unenhanced_sommerfeld_coefficient_mJ_per_K2_per_mol_of_atoms": 0.26, "density_g_per_cm3": 4.24, "volume_Å3_per_atom": 10.0, "magnetic_order": "none", "dimensions_of_bonding": 3, "is_polar": false, "nearest_neighbours_Å": {"B–B": 1.62, "Y–B": 3.01, "La–B": 3.03}, "neighbours": {"La": "24 B (8 at 3.03 and 16 at 3.04 Å)", "Y": "24 B (16 at 3.01 and 8 at 3.03 Å)", "B1": "5 B (1 at 1.66 and 4 at 1.76 Å) and 4 La at 3.03 Å", "B2": "5 B (1 at 1.62 and 4 at 1.74 Å) and 4 Y at 3.03 Å", "B3": "5 B at 1.64 to 1.76 Å, 2 Y at 3.01 Å and 2 La at 3.04 Å"}, "lowest_mixture_of_other_formulas": [{"formula": "LaB6", "space_group": "Pm-3m", "share_of_atoms": 0.5, "formation_energy_eV_per_atom": -0.628, "structure_is_from": "the Materials Project"}, {"formula": "YB4", "space_group": "P4/mbm", "share_of_atoms": 0.268, "formation_energy_eV_per_atom": -0.66, "structure_is_from": "the Materials Project"}, {"formula": "YB12", "space_group": "Fm-3m", "share_of_atoms": 0.232, "formation_energy_eV_per_atom": -0.265, "structure_is_from": "the Materials Project"}], "energy_above_that_mixture_meV_per_atom": 8}, "structure": {"cell": {"a": 4.122, "c": 8.24}, "sites": [["La", "1a", 0, 0, 0], ["Y", "1b", 0, 0, 0.5], ["B", "2h", 0.5, 0.5, 0.101], ["B", "2h", 0.5, 0.5, 0.4015], ["B", "8t", 0.1995, 0.5, 0.2527]], "relaxed_in": "r²SCAN", "before_relaxation": {"source": "a calculated one from the Alexandria database", "space_group": "P4/mmm", "cell": {"a": 4.129, "c": 8.256}, "sites": [["La", "1a", 0, 0, 0], ["Y", "1b", 0, 0, 0.5], ["B", "2h", 0.5, 0.5, 0.1007], ["B", "2h", 0.5, 0.5, 0.4015], ["B", "8t", 0.1994, 0.5, 0.2522]]}}, "notes_on_the_results": {"notes": ["The formation energy is relative to double hcp La, hcp Y (ferromagnetic in r²SCAN, unlike the real metal; the moments lower that metal by about 40 meV per Y atom) and α-rhombohedral B.", "Another structure of this formula, one built by analogy with a form of LaSmB₁₂, in space group Fm-3m, lies 2 meV per atom above the crystal, which counts as a tie, and has nearly the same volume.", "The relaxed crystal is itself among the listed phases, one built by analogy with a form of LaGdB₁₂.", "No moments survive from a start with parallel spins."]}, "run_times": {"relaxation_and_ground_state": ["The learned potential PET-MAD, first guess at the structure, which DFT may not use (14 atoms): 10 s on 4 vCPUs (Intel Xeon).", "r²SCAN single point, 4 runs (14 atoms): from 6 s (216 k-points, light settings) to 12 s (576 k-points) on 4 vCPUs (AMD EPYC), summing to 35 s.", "r²SCAN relaxation, 2 runs (14 atoms): 7 s (294 k-points, 5 steps) and 10 s (576 k-points, 4 steps) on 16 vCPUs (AMD EPYC).", "r²SCAN single point with band energies (14 atoms, 300 k-points, bands at 160 k-points): 5 s on 16 vCPUs (AMD EPYC).", "Together these used 8.9 vCPU-minutes."]}}